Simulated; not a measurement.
{"formula": "NaCo(CO3)(SO4)", "space_group": "P1", "property": "refractive index and optical absorption", "method": {"name": "r²SCAN+U by independent particles, moved to HSE06's gap, without excitons, local fields, phonons or spin–orbit coupling", "program": "dft", "known_error": "We have no test on magnets, and in our tests on 54 other crystals with direct gaps over 1.2 eV, it missed the refractive index measured below the gap by 3% on average."}, "notes": ["In a magnet one shift for all transitions is crude, and those within an ion's own shell, which colour many such crystals, are missing.", "The onsets share the error of HSE06's gap. In our tests on 44 magnetic insulators of 3d metals, HSE06 missed the measured gap, mostly an edge of absorption, by 0.7 eV on average, and was usually too wide.", "The remaining notes are on the crystal's structure and ground state.", "In our tests on oxides, the gap in r²SCAN with a U missed measured ones by 0.5 eV on average, and was about as often too wide as too narrow.", "r²SCAN+U can choose the wrong magnetic order, or give one to a crystal that really has none.", "With a U, an order of the d orbitals can distort a crystal far more than it really does."], "caution": "Some of these results are doubtful; see the notes after them.", "structure": {"cell": {"a": 4.978, "b": 6.392, "c": 9.38, "alpha": 98.38, "beta": 93.41, "gamma": 93.82}, "sites": [["Na", "1a", 0, 0, 0], ["Na", "1a", 0.4643, 0.5781, 0.6292], ["Co", "1a", 0.3847, 0.7002, 0.2014], ["Co", "1a", 0.9633, 0.2715, 0.5], ["C", "1a", 0.5133, 0.7485, 0.9626], ["C", "1a", 0.9063, 0.2765, 0.7491], ["S", "1a", 0.4413, 0.2406, 0.2809], ["S", "1a", 0.9135, 0.7499, 0.4237], ["O", "1a", 0.0412, 0.6651, 0.2909], ["O", "1a", 0.0427, 0.9554, 0.4894], ["O", "1a", 0.1357, 0.3144, 0.6936], ["O", "1a", 0.2647, 0.7037, 0.9874], ["O", "1a", 0.304, 0.0357, 0.215], ["O", "1a", 0.3181, 0.3254, 0.4155], ["O", "1a", 0.4115, 0.3892, 0.1738], ["O", "1a", 0.6012, 0.7694, 0.8446], ["O", "1a", 0.6204, 0.764, 0.3885], ["O", "1a", 0.6726, 0.7786, 0.0824], ["O", "1a", 0.7103, 0.2534, 0.6468], ["O", "1a", 0.7322, 0.2209, 0.3148], ["O", "1a", 0.8785, 0.2599, 0.8755], ["O", "1a", 0.9381, 0.6014, 0.5312]], "relaxed_in": "r²SCAN+U (U = 2.3 eV on Co)", "starting_structure": "a calculated one from the Materials Project"}, "values": {"refractive_index_at_long_wavelengths": 1.74, "electronic_permittivity": 3.02, "refractive_index_at_589_nm": 1.9, "refractive_index_at_589_nm_by_polarisation": {"nearly perpendicular to the ac plane": 1.61, "at 16° from a": 1.77, "at 12° from c": 2.27}, "birefringence_at_long_wavelengths": 0.384, "birefringence_at_589_nm": 0.652, "abbe_number": null, "onset_of_direct_absorption_at_1_per_μm_eV": 2.4, "onset_above_band_gap_eV": 0.36, "onset_of_direct_absorption_at_10_per_μm_eV": 2.68, "direct_absorption_at_589_nm_per_μm": 0.11, "efficiency_of_an_ideal_solar_cell_0.5_μm_thick_by_direct_absorption_percent": 12.5}, "ground_state": {"method": "r²SCAN+U", "program": "dft", "energy_above_hull_meV_per_atom": 82, "magnetic_order": "antiferromagnetic", "kind_of_order_is_decided_in_this_method": false}, "notes_on_the_results": {"notes": ["Every transition is moved up by 0.99 eV, which makes the least direct gap 2.04 eV, as in HSE06. That is also its band gap.", "The transition across r²SCAN+U's least direct gap is forbidden or nearly so: its Kane energy 2|p|²/m is under 0.01 eV. No transition at that point up to 3.0 eV higher has a mean Kane energy of 1 eV.", "Direct absorption that is under 1 per μm, but can still matter in a thick piece, begins at the least direct gap of 2.04 eV.", "Some polarisation reaches 1 per μm at 2.39 eV, and at 2.76 eV all of them do, a spread of 0.37 eV. The first polarisation lies at 18° from c and the last at 13° from b, 84° apart.", "Up to 9 eV, the mean ε₂, smoothed by 0.1 eV, has peaks of 3.0 at 2.8 eV, 1.2 at 4.3 eV and 0.91 at 6.0 eV.", "Light of 589 nm lies above the direct gap, so the index there is the real part of a complex one, which we haven't tested and which can change fast with the wavelength. The mean index rises by 0.3719 from 656 to 486 nm, for an Abbe number of 2.4, which doesn't count, since the crystal absorbs at or near those wavelengths.", "Sunlight (AM1.5G) offers 13.8 mA/cm² above the band gap of 2.04 eV, of which a film 500 nm thick on a mirror, with no reflection at its front, absorbs 7.9. With only the radiative loss of a perfect absorber with that gap, a film's efficiency would be 12.5%.", "The remaining notes are on the crystal's structure and ground state.", "The crystal's relaxation began in space group P2_1 with 22 atoms in the primitive cell, and didn't keep that symmetry.", "Started from a learned potential's guess instead, DFT relaxes the crystal into another form, with space group P2_1 and 13.42 Å³ per atom, which is 7 meV per atom lower, and which the energy above the hull doesn't count."]}, "run_times": {"this_property": ["HSE06 single point with band energies (44 atoms, 20 k-points, bands at 7 k-points, spin-polarised): 5.7 min on 32 vCPUs (Intel Xeon).", "r²SCAN+U single point with independent-particle optics (44 atoms, 80 k-points, 20-point k-mesh for the optics, 304 bands, k·p interpolation between the k-points, spin-polarised): 5.1 min on 16 vCPUs (Intel Xeon).", "r²SCAN+U single point with independent-particle optics (44 atoms, 80 k-points, 1 k-point for the optics, 76 empty bands, spin-polarised): 2.8 min on 16 vCPUs (AMD EPYC).", "Together these used 5.1 vCPU-hours."]}}